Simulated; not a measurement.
{"formula": "Mo2OF8", "space_group": "C2/m", "property": "electric field gradients and quadrupole couplings", "method": {"name": "r²SCAN+U+rVV10 (U = 2.7 eV on Mo)", "program": "dft", "known_error": "In our tests on 74 crystals, none a known magnet or with a U, 83 quadrupole couplings lay typically 10% from the measured ones, but small ones can be far off, and in four salts with nearly degenerate d orbitals Fe's Mössbauer splittings were mostly 1.6 to 3 times too large."}, "notes": ["The gradients are for atoms at rest. Vzz is the tensor's principal value of largest size. A coupling is the size of eQVzz/h, for the isotope's tabulated quadrupole moment Q (Stone, IAEA, INDC(NDS)-0833, 2021). A site's number counts its element's sites in the structure's order.", "The gradients are those of the magnetic state, whose order, uneven filling of the orbitals or slight distortion can give a site a gradient or an asymmetry that the structure's symmetry forbids. Where it makes a site's atoms differ, the largest is given. An NQR line leaves out the hyperfine field of that order, which would split it.", "The remaining notes are on the crystal's structure and ground state.", "r²SCAN+U+rVV10 can choose the wrong magnetic order, or give one to a crystal that really has none.", "A U can give moments to a compound with one d electron that really has none, as it does the metal SrVO₃, and VO₂, whose ions really pair."], "caution": "Some of these results are doubtful; see the notes after them.", "values": {"sites": {"Mo": {"Vzz_1e21_V_per_m2": 11.9, "asymmetry": 0.21, "isotope": "95Mo", "quadrupole_coupling_size_MHz": 6.35, "highest_NQR_line_MHz": 1.89}, "O": {"Vzz_1e21_V_per_m2": 2.64, "asymmetry": 0.85, "Vzz_axis": "at 50° to its shortest bond (to Mo)", "isotope": "17O", "quadrupole_coupling_size_MHz": 1.63, "highest_NQR_line_MHz": 0.443}, "F1": {"Vzz_1e21_V_per_m2": -8.4, "asymmetry": 0.96}, "F2": {"Vzz_1e21_V_per_m2": 7.38, "asymmetry": 0.56}, "F3": {"Vzz_1e21_V_per_m2": 6.96, "asymmetry": 0.61}}}, "structure": {"cell": {"a": 5.839, "b": 8.698, "c": 6.43, "beta": 88.72}, "sites": [["Mo", "4i", 0.1187, 0, 0.2627], ["O", "2a", 0, 0, 0], ["F", "4i", 0.191, 0, 0.5762], ["F", "4i", 0.4207, 0, 0.1902], ["F", "8j", 0.0885, 0.2108, 0.2928]], "relaxed_in": "r²SCAN+U+rVV10 (U = 2.7 eV on Mo)", "starting_structure": "a calculated one from the Alexandria database"}, "ground_state": {"method": "r²SCAN+U+rVV10", "program": "dft", "energy_above_hull_meV_per_atom": 76, "magnetic_order": "ferromagnetic", "kind_of_order_is_decided_in_this_method": false}, "notes_on_the_results": {"notes": ["By Löwdin's projections, O's p orbital along the axis of Vzz holds 1.53 electrons, and the two across it 1.58 each on average. These counts move charge from anions to cations, so they compare only between sites with like neighbours, and to about 0.03 electron. In our tests an imbalance of under 0.2 electron followed the gradient poorly.", "Where the asymmetry is near 1, Vzz's sign and axis say little.", "The remaining notes are on the crystal's structure and ground state.", "The magnetic order is undecided, since the lowest states are too close to rank with confidence.", "The gap in r²SCAN+U+rVV10 may be too narrow, but a U on Mo or W can also open a gap in a crystal that is really a metal.", "A U works against bonds between atoms of Mo or W, and favours moments in their place: in our tests with r²SCAN, it removed the pairs of MoO₂'s measured structure, and took the real La₂Mo₂O₇ from 9 to 67 meV per atom above the hull. Here such atoms have moments and lie near enough to bond, so those moments, the structure and any gap may be false, and the crystal may seem more stable than it is."]}, "run_times": {"this_property": ["r²SCAN+U+rVV10 single point with electric field gradients (11 atoms, 240 k-points, spin-polarised): 20 s on 16 vCPUs (AMD EPYC).", "r²SCAN+U+rVV10 single point (11 atoms, 240 k-points, spin-polarised): 23 s on 16 vCPUs (AMD EPYC).", "Together these used 11 vCPU-minutes."]}}